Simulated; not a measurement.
{"formula": "CeSe2Cl2", "space_group": "C2/m", "property": "band gap", "method": {"name": "HSE06, without phonons or spin–orbit coupling, but for the values that name the coupling", "program": "dft", "known_error": "In our three tests on gaps that end in an empty f level, HSE06 without spin–orbit coupling lay 0 to 1.1 eV above the measured optical gap."}, "notes": ["HSE06's band edges were sought on its k-mesh, at points where the ground state's bands lie at or near their edges, and where its own levels pointed to a narrower gap. So a place that symmetry doesn't fix is usually taken from those bands, and is only rough.", "Coordinates of k are in the reciprocal axes of the conventional cell."], "structure": {"cell": {"a": 6.86, "b": 13.183, "c": 6.798, "beta": 113.23}, "sites": [["Ce", "4g", 0, 0.1519, 0], ["Se", "4i", 0.1482, 0, 0.3474], ["Se", "4i", 0.3431, 0, 0.1369], ["Cl", "8j", 0.2795, 0.2918, 0.2497]], "relaxed_in": "r²SCAN+rVV10", "starting_structure": "a calculated one from the Alexandria database"}, "values": {"band_gap_eV": 1.26, "gap_type": "indirect", "valence_top_at": "near k = (0.21, 0, −0.2)", "conduction_bottom_at": "zone-boundary point k = (0, 1, 0.5)", "least_direct_gap_eV": 1.33, "least_direct_gap_at": "near k = (0.21, 1, −0.22)", "band_gap_with_spin_orbit_eV": 1.18}, "ground_state": {"method": "r²SCAN+rVV10", "program": "dft", "energy_above_hull_meV_per_atom": 97, "band_gap_eV": 0.45, "magnetic_order": "none"}, "notes_on_the_results": {"notes": ["The gap with spin–orbit coupling is HSE06's, less the 0.08 eV that the coupling takes from the gap in r²SCAN on this structure."]}, "run_times": {"this_property": ["HSE06 single point with band energies (10 atoms, 60 k-points, bands at 7 k-points): 5.5 min on 16 vCPUs (Intel Xeon).", "r²SCAN single point, 2 runs (10 atoms): 14 s (36 k-points) and 33 s (135 k-points) on 4 vCPUs (Intel Xeon).", "r²SCAN single point with band energies (10 atoms, 80 k-points, bands at 147 k-points): 18 s on 16 vCPUs (Intel Xeon).", "r²SCAN single point with band energies (10 atoms, 80 k-points, bands at 30 k-points): 31 s on 4 vCPUs (Intel Xeon).", "r²SCAN+SOC single point with band energies (10 atoms, 60 k-points, with a search for the band edges over many further k-points): 19 s on 16 vCPUs (Intel Xeon).", "Together these used 1.7 vCPU-hours.", "Of these, the runs added for a study of the band edges with spin–orbit coupling (methods run: r²SCAN, r²SCAN+SOC) used 15 vCPU-minutes.", "A calculation may also rest on runs that weren't added for it."]}}